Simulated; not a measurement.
{"formula": "Cu3TaTe3S", "space_group": "R3m", "property": "electronic permittivity and Born charges", "method": {"name": "HSE06 perturbation theory, with the ions held, on the structure from r²SCAN+rVV10", "program": "dft", "known_error": "In our tests of HSE06 on 19 crystals without moments, the electronic permittivity was typically 2% from the measured one, and at worst 35% too low."}, "notes": ["The indices and the reflectance, at normal incidence, hold well below the gap and above the vibrations, and the polarisability is by Clausius and Mossotti's relation. A single permittivity is a mean over directions, and the single index and the reflectance follow from the mean electronic permittivity. The principal indices are listed lowest first, and the birefringence is their spread.", "Tensors have x along a and y in the plane of a and b, and a Born tensor is that of the atom at its site's listed position, with a row for each direction of the field.", "The structure's stability wasn't tested in HSE06.", "The values leave out spin–orbit coupling.", "The remaining notes are on the crystal's structure and ground state.", "r²SCAN+rVV10 puts Cu's and Ag's filled d levels too high, so such a compound's gap is typically 0.6 to 1.1 eV too narrow, and can close."], "caution": "Some of these results are doubtful; see the notes after them.", "structure": {"cell": {"a": 8.12, "c": 10.245}, "sites": [["Cu", "9b", 0.161, 0.839, 0], ["Ta", "3a", 0, 0, 0.1705], ["Te", "9b", 0.1776, 0.8224, 0.2544], ["S", "3a", 0, 0, 0.9452]], "relaxed_in": "r²SCAN+rVV10", "starting_structure": "a calculated one, made by putting other elements into a structure from the Materials Project or the Crystallography Open Database and relaxing it with the learned potential PET-OMat"}, "values": {"electronic_permittivity": 7.37, "refractive_index": 2.71, "principal_refractive_indices": [2.618, 2.761, 2.761], "birefringence": 0.143, "reflectance_below_the_gap": 0.213, "electronic_polarisability_Å3_per_formula_unit": 31.6, "electronic_permittivity_tensor": [[7.62, 0, 0], [0, 7.62, 0], [0, 0, 6.85]], "born_charges_e": [{"site": "Cu", "mean": 0.24, "tensor": [[0.2, 0.03, -0.01], [0.03, 0.24, 0.01], [-0.01, 0.01, 0.29]]}, {"site": "Ta", "mean": 1.68, "tensor": [[1.63, 0, 0], [0, 1.63, 0], [0, 0, 1.8]]}, {"site": "Te", "mean": -0.49, "tensor": [[-0.99, 0.59, -0.44], [0.59, -0.3, 0.25], [-0.38, 0.22, -0.19]]}, {"site": "S", "mean": -0.92, "tensor": [[-0.35, 0, 0], [0, -0.35, 0], [0, 0, -2.07]]}]}, "ground_state": {"method": "r²SCAN+rVV10", "program": "dft", "energy_above_hull_meV_per_atom": 18, "magnetic_order": "none"}, "notes_on_the_results": {"notes": ["The DFT code puts the error of ε∞ from its k-points at 0.096, or 1.3% of its mean, which is within the 5% that we allow.", "Where the gap without exact exchange is narrow or closed, as it is here, HSE06's electronic permittivity can be far off."]}, "run_times": {"this_property": ["HSE06 single point (8 atoms, 3×3×3 k-mesh): 10 s on 16 vCPUs (AMD EPYC).", "HSE06 DFPT permittivity and Born charges with their ground state (8 atoms, 3×3×3 k-mesh, 8×8×8 k-mesh for the field's response in a reduced basis, 2×2×2 k-mesh for the exact exchange in that response): 8.7 min on 32 vCPUs (Intel Xeon).", "Together these used 4.7 vCPU-hours."]}}